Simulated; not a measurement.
{"material": "amorphous SiO₂/largely crystalline HfO₂ with an oxide layer of 75% Ta and 25% Lu", "family": "dipole layers between amorphous silica and largely crystalline hafnia", "design": {"dopant": "Lu", "codopant": "Ta", "share": 75}, "added_cations_1e14_per_cm2": {"Lu": 1.81, "Ta": 5.44}, "method": "Learned potentials made this structure. NEP89 quenched the two films, and PET-MAD relaxed them, and then, with every mass set to 25 u, melted the middle of the stack at 5000 K, held it at 3200 K for 4.5 ps, cooled it to 1400 K in 9 ps and then to 100 K, and relaxed it. r²SCAN at 500 eV (PAW, Γ point, dipole correction) then relaxed it for up to 12 steps, towards 0.12 eV/Å. Atoms tagged 0 stayed where the potentials put them, and those tagged 2 moved as one body. The undoped stacks' and crystalline oxides' values were calculated beforehand in the DFT code, with the same PAW files. A threshold shift is the vacuum step of a blank, which is the same stack with a layer of HfO₂, less this stack's.", "check_against_measurements": "This method missed its check: for six elements, differences between mean shifts were 0.32 V off, where 0.25 was allowed and predicting no change gives 0.44. That supports a large change's direction, and not its size. The other quantities are unchecked. No measured shift was compared for Lu.", "limits": "There is no silicon channel, gate metal or fixed charge, and the layer was put at the interface by hand. The potentials have no explicit long-range electrostatics. PET-MAD's energies favour large dipoles more than r²SCAN's do, so it probably exaggerates differences between layers. The slab's free faces can set its gap. The melt's height is fixed by an assumed volume for each oxide, which the added thickness mostly repeats.", "note": "This is one small glass. Its step scatters from glass to glass by 0.6 to 1.2 V, depending on the layer, so only the mean of many is a prediction. A state's shares are as the DFT code divides it among the atoms, and another division would give other shares.", "zero_of_the_shifts": "The blank only adds HfO₂ to HfO₂, which should shift nothing, yet its vacuum step lies 0.26 ± 0.05 V from that of the stack with no layer, for an unknown cause. So the zero of these shifts is unsure by about that much, and those from the blank were mostly more negative than the measured ones.", "threshold_shift_of_all_cells_V": {"mean": 0.035, "standard_error": 0.078, "cells": 127, "mean_from_the_stack_with_no_layer": 0.296}, "r2SCAN": {"vacuum_step_hafnia_less_silica_eV": -1.953, "slab_gap_eV": 3.174, "highest_filled_state_shares": {"Si": 0.04, "O": 0.89, "Hf": 0.0, "Ta": 0.0, "Lu": 0.07}, "lowest_empty_state_shares": {"Si": 0.0, "O": 0.39, "Hf": 0.07, "Ta": 0.52, "Lu": 0.01}, "threshold_shift_V": 0.087, "largest_force_left_eV_per_angstrom": 0.108, "dopants": {"Lu": {"effective_coordination_number": 5.4, "oxygen_bond_angstrom": 2.157, "share_of_its_oxygens_on_Si": 0.25, "share_of_its_oxygens_on_Hf": 0.58}, "Ta": {"effective_coordination_number": 5.3, "oxygen_bond_angstrom": 1.957, "share_of_its_oxygens_on_Si": 0.3, "share_of_its_oxygens_on_Hf": 0.56}}, "Si_O_Si_bridges": 43, "oxygens_on_one_Si": 10, "O_O_bonds": 0}, "structure_from_the_learned_potentials": {"cell_angstrom": [10.5, 10.5, 30.0], "elements": "Si O O O O Si O Si O O O O O O O O Si O O O O Si Si O Si Si Si Si O O O O O O O O O Si O O O Si Si O O O Si O Si Si Si Si O O Si O O O O O O O Si Si O O Si Si O Si O O O O O O O Hf O O O O O O Hf Hf Hf Hf Hf Hf Hf O O Hf Hf Hf Hf Hf Hf Hf Hf Hf Hf O O O O O Hf O O O Hf O O Hf O O O O O O O O O O O O O Hf O O Hf O O O O O Hf O O O O O O O O Ta Ta O Ta O O Lu O O O O O O O O Lu Ta O O Ta Ta O O", "tags": "00000110011001011111111110001000100000011011111001110100100101001111111022111212111212111222212111111221221221112122111222122212221122221112211211111111111111111111111111", "positions_angstrom": [[9.438, 1.567, 7.582], [3.667, 6.087, 7.741], [10.252, 8.343, 5.961], [7.912, 2.169, 7.735], [0.241, 3.894, 8.863], [10.359, 9.038, 12.236], [8.833, 4.513, 15.158], [0.986, 3.529, 7.49], [6.335, 0.138, 7.496], [6.221, 7.209, 12.378], [5.673, 9.286, 10.904], [3.45, 8.221, 9.265], [4.907, 9.695, 5.604], [1.093, 2.22, 11.051], [9.073, 8.654, 8.461], [8.714, 2.91, 17.074], [9.424, 6.022, 14.878], [6.566, 2.481, 11.643], [0.075, 4.655, 11.353], [4.424, 1.064, 11.491], [1.23, 8.242, 12.833], [2.808, 7.706, 12.579], [7.834, 3.469, 11.737], [0.516, 6.091, 14.696], [9.8, 4.723, 9.907], [6.342, 1.71, 7.852], [2.511, 9.424, 8.674], [1.383, 8.343, 6.165], [2.014, 1.259, 17.191], [2.467, 2.821, 7.612], [5.47, 8.047, 7.545], [5.261, 2.635, 7.035], [8.938, 6.594, 16.344], [9.355, 0.16, 6.801], [1.267, 4.969, 6.816], [10.402, 2.577, 6.726], [9.43, 6.233, 9.201], [3.481, 10.419, 6.016], [10.253, 1.352, 8.976], [1.823, 10.395, 9.752], [5.38, 6.734, 9.835], [2.72, 5.62, 6.495], [3.713, 4.806, 12.068], [8.415, 3.912, 10.251], [5.687, 1.925, 9.332], [3.503, 9.104, 12.204], [0.907, 3.433, 12.154], [7.583, 8.795, 6.216], [6.082, 9.27, 6.681], [5.212, 2.356, 10.817], [4.797, 10.07, 12.021], [9.1, 7.696, 9.741], [2.229, 6.995, 5.731], [10.478, 10.485, 11.505], [9.071, 9.065, 6.872], [2.196, 9.582, 5.446], [0.579, 2.984, 13.655], [1.453, 8.596, 7.771], [3.56, 4.339, 5.828], [7.641, 7.776, 10.324], [3.37, 10.364, 7.657], [10.049, 8.051, 10.988], [4.518, 7.212, 8.554], [3.714, 2.834, 6.515], [8.78, 2.655, 12.697], [8.7, 6.68, 13.588], [7.164, 6.202, 13.224], [6.168, 7.742, 10.855], [4.56, 4.853, 13.455], [0.627, 0.881, 10.301], [4.457, 3.827, 10.952], [3.457, 1.497, 5.585], [0.278, 9.818, 22.527], [3.782, 2.044, 22.736], [7.673, 0.723, 15.128], [6.173, 4.162, 16.29], [5.201, 0.461, 19.948], [7.281, 0.572, 24.116], [5.525, 3.288, 20.887], [7.276, 9.818, 22.529], [7.606, 1.217, 19.607], [5.58, 8.674, 20.989], [8.515, 6.36, 20.372], [5.528, 6.979, 24.547], [7.038, 5.038, 20.479], [3.78, 0.57, 24.115], [5.8, 2.168, 19.086], [7.145, 9.86, 20.375], [2.128, 7.366, 18.895], [2.029, 8.409, 23.012], [9.03, 3.162, 23.032], [9.027, 4.536, 24.501], [2.03, 1.722, 24.551], [9.081, 2.576, 19.029], [5.529, 8.409, 23.012], [0.45, 9.819, 20.353], [10.392, 5.211, 20.169], [3.764, 4.474, 20.432], [3.711, 2.272, 16.596], [5.626, 8.012, 17.435], [3.828, 9.603, 20.439], [7.278, 5.828, 24.126], [3.778, 5.829, 24.126], [9.242, 5.201, 18.351], [9.028, 6.978, 24.547], [5.528, 9.783, 24.479], [4.564, 6.644, 16.462], [2.027, 4.536, 24.5], [5.53, 3.161, 23.032], [5.522, 1.563, 17.204], [2.057, 8.411, 20.837], [2.23, 3.26, 21.009], [0.278, 5.828, 24.125], [1.912, 6.808, 16.995], [3.777, 4.569, 22.547], [0.28, 0.572, 24.115], [10.356, 1.0, 19.399], [10.182, 0.629, 15.672], [7.118, 3.784, 18.826], [0.278, 4.57, 22.545], [5.529, 4.537, 24.5], [7.279, 4.57, 22.546], [2.239, 0.411, 20.504], [0.279, 2.047, 22.736], [9.032, 9.781, 24.48], [2.028, 6.978, 24.545], [5.25, 5.813, 20.256], [3.779, 7.292, 22.73], [0.278, 7.292, 22.728], [9.029, 8.408, 23.012], [9.039, 9.126, 20.713], [8.932, 3.683, 20.803], [2.031, 3.161, 23.032], [9.03, 1.721, 24.554], [7.279, 7.292, 22.729], [7.281, 2.046, 22.737], [9.411, 9.288, 17.324], [7.13, 8.718, 18.731], [8.763, 7.408, 18.363], [5.532, 1.721, 24.554], [2.03, 9.783, 24.48], [3.999, 8.304, 18.794], [4.423, 1.492, 14.915], [3.774, 9.817, 22.527], [3.463, 4.073, 15.948], [2.357, 4.079, 12.351], [2.145, 5.646, 19.909], [0.9, 10.115, 16.769], [1.67, 7.502, 15.309], [3.839, 3.036, 18.752], [4.9, 5.206, 15.32], [0.101, 8.589, 15.447], [7.18, 8.769, 15.8], [9.375, 2.442, 14.639], [6.979, 6.36, 17.857], [1.296, 9.318, 18.498], [0.378, 3.585, 19.09], [7.286, 4.852, 12.395], [9.283, 9.318, 13.456], [2.318, 9.335, 15.868], [5.563, 10.088, 13.478], [6.503, 6.115, 14.678], [1.829, 2.091, 19.327], [8.798, 9.57, 15.361], [4.926, 9.605, 16.442], [3.138, 7.227, 14.124], [5.766, 0.235, 15.242], [7.93, 4.73, 16.978], [3.276, 6.403, 11.705], [0.122, 7.156, 19.289]]}, "structure_after_r2SCAN": {"cell_angstrom": [10.5, 10.5, 30.0], "elements": "Si O O O O Si O Si O O O O O O O O Si O O O O Si Si O Si Si Si Si O O O O O O O O O Si O O O Si Si O O O Si O Si Si Si Si O O Si O O O O O O O Si Si O O Si Si O Si O O O O O O O Hf O O O O O O Hf Hf Hf Hf Hf Hf Hf O O Hf Hf Hf Hf Hf Hf Hf Hf Hf Hf O O O O O Hf O O O Hf O O Hf O O O O O O O O O O O O O Hf O O Hf O O O O O Hf O O O O O O O O Ta Ta O Ta O O Lu O O O O O O O O Lu Ta O O Ta Ta O O", "tags": "00000110011001011111111110001000100000011011111001110100100101001111111022111212111212111222212111111221221221112122111222122212221122221112211211111111111111111111111111", "positions_angstrom": [[9.438, 1.567, 7.582], [3.667, 6.087, 7.741], [10.252, 8.343, 5.961], [7.912, 2.169, 7.735], [0.241, 3.894, 8.863], [10.413, 9.118, 12.114], [8.855, 4.63, 14.806], [0.986, 3.529, 7.49], [6.335, 0.138, 7.496], [6.138, 7.374, 12.344], [5.717, 9.368, 10.679], [3.45, 8.221, 9.265], [4.907, 9.695, 5.604], [1.22, 2.29, 10.95], [9.073, 8.654, 8.461], [8.603, 2.999, 16.621], [9.462, 6.131, 14.577], [6.331, 2.769, 11.626], [0.01, 4.638, 11.315], [4.338, 1.116, 11.312], [1.296, 8.329, 12.723], [2.847, 7.75, 12.327], [7.719, 3.589, 11.58], [0.541, 6.175, 14.36], [9.762, 4.717, 9.858], [6.342, 1.71, 7.852], [2.511, 9.424, 8.674], [1.383, 8.343, 6.165], [2.053, 1.361, 16.747], [2.467, 2.821, 7.612], [5.47, 8.047, 7.545], [5.261, 2.635, 7.035], [8.945, 6.696, 16.033], [9.355, 0.16, 6.801], [1.267, 4.969, 6.816], [10.402, 2.577, 6.726], [9.43, 6.233, 9.201], [3.481, 10.419, 6.016], [10.253, 1.352, 8.976], [1.849, 10.411, 9.742], [5.455, 6.768, 9.799], [2.72, 5.62, 6.495], [3.63, 4.88, 11.82], [8.353, 3.919, 10.096], [5.732, 1.938, 9.324], [3.535, 9.14, 11.961], [0.924, 3.458, 12.076], [7.583, 8.795, 6.216], [6.082, 9.27, 6.681], [5.083, 2.447, 10.699], [4.801, 10.138, 11.782], [9.147, 7.703, 9.729], [2.229, 6.995, 5.731], [10.532, 10.595, 11.48], [9.071, 9.065, 6.872], [2.196, 9.582, 5.446], [0.551, 2.911, 13.522], [1.453, 8.596, 7.771], [3.56, 4.339, 5.828], [7.754, 7.787, 10.471], [3.37, 10.364, 7.657], [10.211, 8.138, 10.848], [4.518, 7.212, 8.554], [3.714, 2.834, 6.515], [8.643, 2.708, 12.498], [8.7, 6.853, 13.349], [7.169, 6.34, 13.057], [6.214, 7.826, 10.788], [4.663, 4.991, 13.07], [0.687, 0.944, 10.258], [4.207, 3.849, 10.665], [3.457, 1.497, 5.585], [0.267, 9.97, 22.056], [3.771, 2.196, 22.264], [7.635, 0.754, 14.895], [6.004, 4.17, 15.973], [5.189, 0.584, 19.481], [7.27, 0.724, 23.645], [5.518, 3.404, 20.417], [7.266, 9.97, 22.058], [7.595, 1.345, 19.126], [5.561, 8.824, 20.536], [8.528, 6.485, 19.978], [5.518, 7.13, 24.076], [7.035, 5.162, 19.982], [3.769, 0.722, 23.643], [5.779, 2.278, 18.613], [7.131, 10.008, 19.918], [2.127, 7.463, 18.497], [2.018, 8.561, 22.54], [9.019, 3.314, 22.56], [9.017, 4.688, 24.029], [2.019, 1.874, 24.08], [9.062, 2.729, 18.546], [5.518, 8.56, 22.54], [0.43, 9.973, 19.882], [10.394, 5.3, 19.73], [3.768, 4.59, 19.969], [3.683, 2.425, 16.132], [5.6, 8.109, 17.05], [3.814, 9.739, 19.982], [7.268, 5.98, 23.655], [3.768, 5.981, 23.654], [9.132, 5.203, 17.966], [9.018, 7.129, 24.075], [5.517, 9.935, 24.007], [4.542, 6.701, 16.167], [2.016, 4.688, 24.029], [5.519, 3.312, 22.561], [5.483, 1.585, 16.757], [2.029, 8.548, 20.39], [2.239, 3.378, 20.541], [0.268, 5.98, 23.653], [1.953, 6.887, 16.617], [3.766, 4.72, 22.075], [0.269, 0.724, 23.643], [10.354, 1.124, 18.874], [10.135, 0.688, 15.377], [7.067, 3.876, 18.365], [0.267, 4.722, 22.074], [5.518, 4.689, 24.029], [7.269, 4.722, 22.074], [2.215, 0.543, 20.044], [0.268, 2.199, 22.265], [9.021, 9.933, 24.008], [2.017, 7.13, 24.074], [5.242, 5.938, 19.83], [3.768, 7.444, 22.258], [0.267, 7.443, 22.257], [9.018, 8.559, 22.54], [9.03, 9.244, 20.246], [8.913, 3.785, 20.352], [2.02, 3.313, 22.56], [9.019, 1.872, 24.082], [7.268, 7.443, 22.257], [7.27, 2.198, 22.266], [9.35, 9.392, 17.045], [7.087, 8.799, 18.35], [8.73, 7.498, 18.02], [5.521, 1.873, 24.082], [2.019, 9.935, 24.008], [3.971, 8.418, 18.389], [4.372, 1.593, 14.501], [3.764, 9.969, 22.055], [3.345, 4.212, 15.465], [2.312, 4.217, 12.369], [2.137, 5.756, 19.506], [0.929, 10.217, 16.374], [1.69, 7.603, 14.949], [3.84, 3.173, 18.265], [4.822, 5.307, 14.967], [0.087, 8.637, 15.242], [7.123, 8.799, 15.54], [9.262, 2.481, 14.426], [6.941, 6.425, 17.527], [1.305, 9.401, 18.073], [0.383, 3.706, 18.633], [7.334, 5.068, 12.127], [9.28, 9.363, 13.266], [2.301, 9.473, 15.375], [5.594, 10.168, 13.204], [6.62, 6.092, 14.559], [1.832, 2.216, 18.849], [8.753, 9.617, 15.141], [4.818, 9.646, 16.048], [3.227, 7.227, 13.846], [5.712, 0.344, 14.968], [7.807, 4.871, 16.535], [3.173, 6.448, 11.409], [0.115, 7.204, 18.818]]}, "run_times": ["melt and quench of 2 cells with the learned potential PET-MAD, 64 runs (170 atoms): 3,289 to 6,056 s each on 4 vCPUs (AMD EPYC, Intel Xeon).", "r²SCAN relaxation, 127 runs (170 atoms): 133 to 1,243 s each on 16 vCPUs (AMD EPYC, Intel Xeon).", "HSE06 single point, 4 runs (170 atoms): 658 to 1,104 s each on 16 vCPUs (AMD EPYC, Intel Xeon)."]}